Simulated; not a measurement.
{"formula": "Fe13Ge3", "space_group": "Pm-3m", "property": "Raman spectrum", "method": {"name": "harmonic modes at Γ, from force constants by displacements in r²SCAN", "program": "The DFT code, with our own scripts for the modes and their symmetries", "known_error": "In our tests on 8 metals, half of 23 measured Raman lines were met within 2.1%, but three were 13 to 15% off."}, "notes": ["The lines' areas aren't calculated.", "Scattering by magnons is left out.", "The k-points can move a metal's low modes far: in our tests a denser mesh raised one by half in one metal, and made a large imaginary one real in another.", "The remaining notes are on the crystal's structure and ground state.", "r²SCAN puts the magnetic metals Cr, Fe and Co too low in energy beside many of their compounds, so one that has been made can seem unstable, most of all where that element is among its competing phases.", "r²SCAN can give a metal moments that are too large, or that the real one lacks, and can choose the wrong order."], "caution": "Some of these results are doubtful; see the notes after them.", "values": {"lines_allowed_by_symmetry": 4, "strongest_line_cm-1": null, "strongest_line_percent_of_area": null, "strongest_line_efficiency_1e-9_per_cm_per_sr": null, "total_efficiency_1e-9_per_cm_per_sr": null, "lines": [{"frequency_cm-1": 192, "symmetry": "T2g", "kinetic_energy_and_motion": "Fe 100%"}, {"frequency_cm-1": 216, "symmetry": "T2g", "kinetic_energy_and_motion": "Fe 100%"}, {"frequency_cm-1": 226, "symmetry": "A1g", "kinetic_energy_and_motion": "Fe 100%"}, {"frequency_cm-1": 249, "symmetry": "Eg", "kinetic_energy_and_motion": "Fe 100%"}], "optical_modes_by_where_symmetry_allows_them": {"Raman": "A1g + Eg + 2T2g", "infrared": "7T1u", "neither Raman nor infrared": "A2u + Eu + T1g + 3T2u"}}, "structure": {"cell": {"a": 5.775}, "sites": [["Fe", "1a", 0, 0, 0], ["Fe", "1b", 0.5, 0.5, 0.5], ["Fe", "3c", 0, 0.5, 0.5], ["Fe", "8g", 0.2543, 0.2543, 0.2543], ["Ge", "3d", 0.5, 0, 0]], "relaxed_in": "r²SCAN", "starting_structure": "a calculated one from the Materials Project"}, "ground_state": {"method": "r²SCAN", "program": "dft", "energy_above_hull_meV_per_atom": 31, "magnetic_order": "ferromagnetic"}, "notes_on_the_results": {"notes": ["In r²SCAN the crystal has no gap, so any laser would be in resonance.", "A separate calculation of its harmonic spectrum, by frozen waves, found no imaginary mode at its own wavevectors."]}, "run_times": {"this_property": ["r²SCAN finite-difference Γ-point phonons with their ground state (16 atoms, 500 k-points, spin-polarised): 11 min on 16 vCPUs (AMD EPYC)."]}}